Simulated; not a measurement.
{"what": "the N 1s, In 3d, Al 2p and O 1s XPS lines at a defect", "defect": "a vacancy of O", "passivant": "N", "place": "0.7 Å into the amorphous InGaZnO₄ from interface 2, amorphous InGaZnO₄ over amorphous Al₂O₃", "stack": "amorphous Al₂O₃ on amorphous InGaZnO₄", "series": ["XPS lines: N at the O vacancy of amorphous InGaZnO₄ in a stack of amorphous Al₂O₃ on amorphous InGaZnO₄, by its depth at interface 2, amorphous InGaZnO₄ over amorphous Al₂O₃", "XPS lines: N, at the vacancy that O135 leaves in a stack of amorphous Al₂O₃ on amorphous InGa₃Zn₂O₈, and in stacks made from the same glass, by the channel's share of In among In and Ga"], "model": "The clean cell has 270 atoms and is 11.0 × 11.0 Å in the plane. It repeats 14 Å of amorphous InGaZnO₄ and 11 Å of amorphous Al₂O₃, with no vacuum. The periodic stack has 14 Å of amorphous InGaZnO₄ and 11 Å of amorphous Al₂O₃, with two abrupt interfaces and no hydrogen. Both glasses were melted and quenched together, with walls to keep their cations from mixing, on the learned potential NEP89, and then annealed on the learned potential PET-MAD, while a restraint kept the layers from polarising along the normal. This one was chosen from 8 that r²SCAN relaxed, by their energies, gaps, built-in fields and odd coordinations. r²SCAN aged it by keeping whichever of 630 local disturbances lowered it, and relaxed its atoms and its period at a fixed area. The disorder of so small a cell leaves a built-in field of about 0.4 V/nm in the amorphous InGaZnO₄, in r²SCAN. It is one model of many possible local structures.", "method": "XPS binding energies by ΔSCF in VASP 6.6.1, with plane waves to 420 eV and PAW potentials, in the screened hybrid HSE06, the meta-GGA r²SCAN and the GGA PBEsol, each self-consistent. A binding energy is the total energy with one core electron taken from one atom, less the ground state's, with the atoms held. The valence electrons relax about the hole. The hole is spherical and has no spin, and the other core electrons are frozen, so there are no multiplets, spin–orbit splittings, satellites or widths. The structures were relaxed beforehand in our DFT code's HSE06. The runs have the one k-point (¼, ¼, ¼). The electron leaves the cell, and the hole's periodic images are removed by this study's own solution of Komsa and Pasquarello's model, with the layers' calculated optical permittivities. That leaves a lone hole at its nearest interface, with the thick layer on each side going on for ever, and with any layer of under 8.5 Å between them as it is. No layer has free carriers. The defect has the lowest form that a search found near its site, from starts that were built by rule or proposed by learned potentials. It's named as it was built, and its bonds show what it became. Only a few of the added and near atoms have a hole. Most near ones were picked for a bond to an added atom or for the largest change of their potential in our DFT code, so they aren't typical. Each charge has the spin that a search for lower electronic states found in our DFT code, and keeps it with the hole. Of the charges that stayed at the defect, those given are up to three that HSE06 has lowest as the Fermi level crosses the upper half of the gap of amorphous InGaZnO₄, with the one at its top, and the neutral one of a bare O vacancy. None under −4 was tried, and those over +4 only for some impurities and added protons. The defect's own images are removed by that model too, with static permittivities, and its cell is lined up with the clean stack at the far atoms. The PAW files are Al_GW, Ga_d, In_d, N, O and Zn. VASP's warning from BRMIX comes once, as a charged cell's run starts from neutral atoms' densities, and is harmless there. Where mixing didn't settle, a run went on by direct minimisation, and any error from FEXCP is that first try's.", "known_errors": "Against measurements, this study's HSE06 values (r²SCAN's at metals) were off on average by 0.32 eV (28.4%) in 55 shifts of atoms at interfaces or defects (with the right sign in 50 of the 51 of 0.3 eV or more), 0.33 eV (12.1%) in 16 shifts between layers (with the right sign in 16 of the 16 of 0.3 eV or more) and 0.42 eV (42% of a typical shift of 1 eV) in 38 lines counted from another element's or from a metal's Fermi level. Our marks are 25% with nine right signs in ten for each of the first two groups, and 0.5 eV for the third. By those, the first misses. Without GeO₂'s values, whose miss led us to change Ge's PAW file, the first group was 0.29 eV (26.6%) off, and the first misses. 49 more measured values have no calculated one. A measured peak's assignment to a bonding is itself often inferred, and some were measured on another shell, as Ga's and Ge's 3d. Of the shifts in the first two groups, In's 2 were 0.20 eV (41%) off, too small; O's 12 were 0.50 eV (32.1%) off. As a test of the frozen core, HSE06's shifts between gas molecules were set against all-electron ΔSCF in PySCF: N 1s was, on average over 5 shifts, 0.07 eV (2%) off; In 3d was, in one shift, within 0.01 eV (1%); Al 2p was, on average over 2 shifts, 0.15 eV (12%) off; O 1s was, on average over 15 shifts, 0.02 eV (1%) off. In r²SCAN, a cell of twice the area moved six shifts in three clean stacks by up to 0.04 eV (4% of a shift of 1 eV), and a 4 × 4 mesh of k-points by up to 0.01. A shift between two layers includes this model's interface dipole. Its error can only be judged from the band offsets, which have the functional's own error too. In our DFT code's HSE06 its barrier for holes from amorphous InGaZnO₄ into amorphous Al₂O₃, as a mean over its interfaces, is 1.21 eV (127%) under one laboratory's measurement, and has the opposite sign, so which side's band edge is the higher is probably wrong here. Over this study's defects the size checks average 0.02, 0.03 and 0.07 eV at charges 0, ±1 and ±2 (about 9, 3 and 6% of the initial-state changes), though far-reaching forms have none. At ±3 and ±4, where few have one, the correction for the defect's images averages 0.4 eV (25%). No higher charge has one, so those are the least sure. ", "notes": ["With the defect in charge +5, the passivant has left the vacancy's neighbours, and bonds only to O257 and O256; N271 lies 2.5 Å from the site of O135, on which it was put; 36 bonds beyond the defect's own atoms have formed or broken, so the changes include a rearrangement of the stack; the far atoms' levels scatter by up to 0.30 eV about the model of its charge (30% of a shift of 1 eV), so the correction and line-up that all its values share are less sure. ", "With the defect in charge +1, 6 bonds beyond the defect's own atoms have formed or broken, so the changes include a rearrangement of the stack.", "With the defect in charge −1, 5 bonds beyond the defect's own atoms have formed or broken, so the changes include a rearrangement of the stack.", "No value is given where it wasn't run, as r²SCAN's hole had drawn electrons into an empty level. That is so in HSE06 for N271 in charge +5.", "No value is given where the hole pulls an empty level under the filled ones, and draws electrons into it, which sudden photoemission need not do. That is so in r²SCAN and PBEsol for N271 in charge +5 and O256 in charge +5.", "No value is given where a run didn't converge or gave no result. That is so in HSE06 for O256 in charge +5.", "A hole and its periodic images can pull an empty level under the filled ones, and the lowest state then has electrons in that level, which sudden photoemission need not put there. Where that happened or was likely, or the run didn't settle, the value is instead that of the state which direct minimisation reaches from the ground state's orbitals, with no empty bands, of which VASP warns. That is so in r²SCAN for N271 in charge +1.", "No value is given where the far atoms' levels don't move as a lone hole would move them, so that its images can't be removed. That is so in PBEsol for N271 in charge +1."], "conventions": "A shift is positive where the binding energy is higher, and counts from a layer's mean line in the clean stack: In 3d and O 1s from that of the amorphous InGaZnO₄ and Al 2p and O 1s from that of the amorphous Al₂O₃. A mean line is that of the layer's regular inner atoms, with their mean initial state and the mean screening of up to three of them. A shift's initial-state part is that of the core's Kohn–Sham level in the ground state, and its final-state part is the rest, which comes from how the hole is screened. Where both layers have an element, each atom's shift counts from the layer in which it lies. No shift between the two layers is given, since this model's interface dipole is probably far from a real stack's. Each binding energy is calculated as a difference from the same line in a gas, and put on an absolute scale by the measured N 1s at 405.56 eV in NH₃ (as given in Huang, J. Chem. Theory Comput., 20, 7990, 2024), Al 2p at 79.33 eV in Al(C₅H₇O₂)₃ (as given in Schaaf, Lawrence Berkeley Laboratory preprint LBL-4176, 1975, on an old scale that is probably about 0.2 eV low) and O 1s at 539.9 eV in H₂O (as given in Huang, J. Chem. Theory Comput., 20, 7990, 2024). A shift uses no measured value. The valence edge of amorphous InGaZnO₄ is its bulk's, at the layer's middle in the clean stack, in each functional's own bands, and a crystal's includes spin–orbit coupling. Its distance from this cell's last filled level is our DFT code's, with r²SCAN's for PBEsol. A measurement from the Fermi level is higher by that level's height over the edge. An IAO charge is an atom's charge in our DFT code's intrinsic atomic orbitals, in HSE06, without the hole. Atoms keep their numbers in the clean stack. A depth counts from the plane that divides two layers, which an interface's own atoms can lie on either side of. Interface 1 is amorphous InGaZnO₄ under amorphous Al₂O₃. Interface 2 is amorphous InGaZnO₄ over amorphous Al₂O₃. Added atoms follow the last. A change is an atom's binding energy with the defect, less its own in the clean stack. Places in Å count from the defect's centre, with z across the layers. In the model of the images the defect is three Gaussian charges of either sign, at that centre and 4 Å above and below it, which add up to its own and are fitted to the far atoms' levels.", "mean_lines_of_the_clean_stack": [{"line": "In 3d", "layer": "amorphous InGaZnO₄", "inner_atoms": 13, "of_which_a_hole_counts_in_the_mean": 3, "shift_eV": "the zero", "In 3d binding energy from the valence edge of amorphous InGaZnO₄, less that of gaseous InCl₃ from the vacuum, eV": {"HSE06": -11.09, "r²SCAN": -10.32, "PBEsol": -10.08}, "standard_deviation_of_their_initial_state_shifts_in_PBEsol_eV": 0.17, "slope_of_the_layer's_initial_state_shifts_along_z_in_PBEsol_eV_per_nm": -0.08, "part of the line that is screening by the other layers, in the continuum model, eV": 0.02}, {"line": "O 1s", "layer": "amorphous InGaZnO₄", "inner_atoms": 45, "of_which_a_hole_counts_in_the_mean": 3, "shift_eV": "the zero", "O 1s binding energy from the valence edge of amorphous InGaZnO₄, eV": {"HSE06": 527.74, "r²SCAN": 528.57, "PBEsol": 528.93}, "standard_deviation_of_their_initial_state_shifts_in_PBEsol_eV": 0.34, "slope_of_the_layer's_initial_state_shifts_along_z_in_PBEsol_eV_per_nm": -0.08, "part of the line that is screening by the other layers, in the continuum model, eV": 0.02}, {"line": "Al 2p", "layer": "amorphous Al₂O₃", "inner_atoms": 25, "of_which_a_hole_counts_in_the_mean": 3, "shift_eV": "the zero", "Al 2p binding energy on a scale that puts the mean O 1s line of the amorphous Al₂O₃ at 531 eV, eV": {"HSE06": 74.56, "r²SCAN": 74.51, "PBEsol": 74.42}, "standard_deviation_of_their_initial_state_shifts_in_PBEsol_eV": 0.38, "slope_of_the_layer's_initial_state_shifts_along_z_in_PBEsol_eV_per_nm": 0.22, "part of the line that is screening by the other layers, in the continuum model, eV": -0.04}, {"line": "O 1s", "layer": "amorphous Al₂O₃", "inner_atoms": 40, "of_which_a_hole_counts_in_the_mean": 3, "shift_eV": "the zero", "standard_deviation_of_their_initial_state_shifts_in_PBEsol_eV": 0.42, "slope_of_the_layer's_initial_state_shifts_along_z_in_PBEsol_eV_per_nm": 0.22, "part of the line that is screening by the other layers, in the continuum model, eV": -0.05}], "the_same_atoms_in_the_clean_stack": [{"atom": "In32", "place": "1.1 Å into the amorphous InGaZnO₄ from interface 2", "bonds_angstrom": {"O256": 2.14, "O209": 2.146, "O257": 2.147, "O135": 2.187, "O80": 2.197, "O109": 2.358}, "In 3d shift, eV": {"HSE06": -0.13, "r²SCAN": -0.1, "PBEsol": -0.08}, "parts_of_PBEsol's_shift_eV": {"initial_state": -0.22, "final_state": 0.14}}, {"atom": "Al181", "place": "0.5 Å into the amorphous Al₂O₃ from interface 2", "bonds_angstrom": {"O135": 1.728, "O114": 1.745, "O208": 1.775, "O194": 1.779}, "iao_charge": 1.31, "Al 2p shift, eV": {"HSE06": -0.18, "r²SCAN": -0.22, "PBEsol": -0.2}, "parts_of_PBEsol's_shift_eV": {"initial_state": -0.1, "final_state": -0.1}}, {"atom": "O256", "place": "3.1 Å into the amorphous InGaZnO₄ from interface 2", "bonds_angstrom": {"Zn42": 1.938, "In34": 2.14, "In32": 2.14, "In35": 2.21}, "iao_charge": -0.95, "O 1s shift, eV": {"HSE06": -0.22, "r²SCAN": -0.23, "PBEsol": -0.19}, "parts_of_PBEsol's_shift_eV": {"initial_state": -0.23, "final_state": 0.04}}], "with_the_defect": [{"charge": "+5", "net_spin_moment_mu_B": 0, "Fermi levels at which our DFT code's HSE06 has it lowest of the charges that stayed at the defect, in eV over the valence edge of amorphous InGaZnO₄ where that layer comes nearest, in a gap of 2.62 eV": [0.0], "place": "1.9 Å into the amorphous InGaZnO₄ from interface 2", "new_bonds_angstrom": {"Ga5–O93": 1.85, "Ga9–O252": 1.9, "Ga15–O128": 2.12, "Ga17–O245": 2.1, "In21–O72": 2.27, "In25–O204": 2.33, "In32–O208": 2.15, "In35–O64": 2.34, "In39–O117": 2.14, "Zn49–O88": 2.0, "Zn51–O232": 2.1, "O73–Al181": 1.89, "O139–Al141": 1.99, "Al162–O239": 2.0, "Al166–O236": 2.29, "Al170–O222": 1.78, "Al181–O236": 1.8, "Al185–O236": 1.91, "O256–N271": 1.28, "O257–N271": 1.21}, "broken_bonds_angstrom": {"Ga5–O257": 3.44, "Ga9–O89": 3.37, "Ga9–O97": 2.65, "In25–O117": 2.9, "In26–O93": 3.02, "In27–O257": 2.75, "In34–O256": 2.94, "In35–O256": 3.51, "In39–O72": 3.05, "Zn43–O245": 2.97, "Zn46–O92": 3.27, "O139–Al142": 2.89, "Al150–O236": 3.62, "Al151–O236": 3.55, "Al165–O222": 2.84, "Al168–O250": 2.57, "Al170–O252": 2.8}, "atoms_with_a_hole": [{"atom": "N271", "which": "added", "place": "1.9 Å into the amorphous InGaZnO₄ from interface 2", "bonds_angstrom": {"O257": 1.21, "O256": 1.281}, "bond_angles_degrees": [113], "iao_charge": 0.33}, {"atom": "In32", "which": "2.8 Å from the defect's centre", "place": "0.7 Å into the amorphous InGaZnO₄ from interface 2", "bonds_angstrom": {"O109": 2.08, "O209": 2.109, "O80": 2.125, "O208": 2.151, "O256": 2.236, "O257": 2.408}, "iao_charge": 1.18, "In 3d shift, eV": {"HSE06": 1.75, "r²SCAN": 1.67, "PBEsol": 1.55}, "parts_of_PBEsol's_shift_eV": {"initial_state": 1.52, "final_state": 0.03}, "change_eV": {"HSE06": 1.89, "r²SCAN": 1.77, "PBEsol": 1.63}, "parts_of_PBEsol's_change_eV": {"initial_state": 1.74, "final_state": -0.11}}, {"atom": "Al181", "which": "4.7 Å from the defect's centre", "place": "1.1 Å into the amorphous Al₂O₃ from interface 2", "bonds_angstrom": {"O114": 1.781, "O194": 1.8, "O236": 1.803, "O73": 1.889, "O208": 1.93}, "iao_charge": 1.29, "Al 2p shift, eV": {"HSE06": 1.3, "PBEsol": 1.15}, "parts_of_PBEsol's_shift_eV": {"initial_state": 1.3, "final_state": -0.15}, "change_eV": {"HSE06": 1.48, "r²SCAN": 1.46, "PBEsol": 1.35}, "parts_of_PBEsol's_change_eV": {"initial_state": 1.39, "final_state": -0.04}}, {"atom": "O256", "which": "bonded to the added N", "place": "2.4 Å into the amorphous InGaZnO₄ from interface 2", "bonds_angstrom": {"N271": 1.281, "In32": 2.236, "Zn42": 2.265}, "bond_angles_degrees": [100, 104, 122], "iao_charge": -0.43}], "near_atoms_angstrom": {"N271": [0.0, 0.0, 0.0], "O257": [-0.32, 0.03, -1.17], "O256": [0.2, 1.16, 0.5], "In32": [-0.42, 2.44], "O121": [2.56, -0.35, 1.01], "O227": [-0.71, -0.82, 2.61], "Zn58": [1.14, -1.38, 2.2], "Zn42": [-0.97, 1.12, 2.44], "Ga5": [2.87, -1.15, -0.67], "O198": [-2.92, -1.33, 0.16], "In27": [-1.76, -2.25, -1.68], "O87": [-2.75, 0.84, 1.66], "O80": [-2.49, 2.1, -0.93], "Ga4": [-2.56, -1.01, 2.0], "O96": [2.04, -2.81, -0.58], "In34": [2.28, 2.57], "O118": [-0.02, -2.4, -2.77], "Al181": [2.62, 2.41, -3.0]}, "PBEsol's initial-state changes of the near atoms' lines, with no hole, eV": {"O257 1s": 4.43, "O256 1s": 4.17, "In32 3d": 1.74, "O121 1s": 1.42, "O227 1s": 1.2, "Zn58 2p": 1.08, "Zn42 2p": 1.81, "Ga5 2p": 1.35, "O198 1s": 1.09, "In27 3d": 1.58, "O87 1s": 1.19, "O80 1s": 1.29, "Ga4 2p": 1.06, "O96 1s": 1.37, "In34 3d": 1.35, "O118 1s": 1.05}}, {"charge": "+1", "net_spin_moment_mu_B": 0, "place": "0.1 Å into the amorphous InGaZnO₄ from interface 2", "new_bonds_angstrom": {"Ga5–N271": 2.04, "In21–O72": 2.37, "In32–N271": 2.27, "In37–O218": 2.47, "In39–O117": 2.24, "O73–N271": 1.54, "Al181–N271": 1.87}, "broken_bonds_angstrom": {"In22–O65": 3.11, "In37–O100": 2.88, "In39–O72": 3.23}, "atoms_with_a_hole": [{"atom": "N271", "which": "added", "place": "0.1 Å into the amorphous InGaZnO₄ from interface 2", "bonds_angstrom": {"O73": 1.545, "Al181": 1.87, "Ga5": 2.037, "In32": 2.272}, "iao_charge": -0.6, "N 1s binding energy from the valence edge of amorphous InGaZnO₄, eV": {"HSE06": 396.82, "r²SCAN": 397.45}}, {"atom": "In32", "which": "bonded to the added N", "place": "1.1 Å into the amorphous InGaZnO₄ from interface 2", "bonds_angstrom": {"O80": 2.148, "O256": 2.16, "O257": 2.178, "O209": 2.191, "N271": 2.272, "O109": 2.316}, "iao_charge": 1.2, "In 3d shift, eV": {"HSE06": 0.15, "r²SCAN": 0.15, "PBEsol": 0.16}, "parts_of_PBEsol's_shift_eV": {"initial_state": 0.11, "final_state": 0.05}, "change_eV": {"HSE06": 0.28, "r²SCAN": 0.25, "PBEsol": 0.24}, "parts_of_PBEsol's_change_eV": {"initial_state": 0.33, "final_state": -0.09}}, {"atom": "Al181", "which": "bonded to the added N", "place": "0.5 Å into the amorphous Al₂O₃ from interface 2", "bonds_angstrom": {"O114": 1.719, "O208": 1.772, "O194": 1.775, "N271": 1.87}, "iao_charge": 1.3, "Al 2p shift, eV": {"HSE06": 0.54, "r²SCAN": 0.46, "PBEsol": 0.46}, "parts_of_PBEsol's_shift_eV": {"initial_state": 0.65, "final_state": -0.19}, "change_eV": {"HSE06": 0.72, "r²SCAN": 0.69, "PBEsol": 0.66}, "parts_of_PBEsol's_change_eV": {"initial_state": 0.75, "final_state": -0.09}}, {"atom": "O256", "which": "3.2 Å from the defect's centre", "place": "3.0 Å into the amorphous InGaZnO₄ from interface 2", "bonds_angstrom": {"Zn42": 1.991, "In34": 2.147, "In32": 2.16, "In35": 2.219}, "iao_charge": -0.94, "O 1s shift, eV": {"HSE06": 0.0, "r²SCAN": -0.02, "PBEsol": 0.0}, "parts_of_PBEsol's_shift_eV": {"initial_state": 0.07, "final_state": -0.07}, "change_eV": {"HSE06": 0.22, "r²SCAN": 0.21, "PBEsol": 0.19}, "parts_of_PBEsol's_change_eV": {"initial_state": 0.29, "final_state": -0.1}}], "near_atoms_angstrom": {"N271": [0.0, 0.0, 0.0], "O73": [-0.35, -0.37, -1.46], "Al181": [1.16, 1.33, -0.61], "Ga5": [0.14, -1.76, 1.01], "In32": [-1.96, 0.52, 1.02], "Al160": [-1.22, -1.91], "Al166": [-1.32, 1.14, -1.99], "O194": [2.16, 0.25, -1.6], "O257": [-1.71, -1.62, 1.35], "O208": [-0.01, 2.28, -1.53], "O89": [1.28, -2.46, -0.67], "O209": [-2.67, 1.19, -0.95], "O121": [0.93, -1.32, 2.71], "O256": [-1.01, 0.76, 2.94], "O114": [2.1, 2.48, 0.26], "O118": [-1.35, -3.4, -1.02], "O109": [-2.11, 2.78, 1.48]}, "PBEsol's initial-state changes of the near atoms' lines, with no hole, eV": {"O73 1s": 3.76, "Al181 2p": 0.75, "Ga5 2p": 0.42, "In32 3d": 0.33, "Al160 2p": 1.36, "Al166 2p": 1.12, "O194 1s": 0.6, "O257 1s": 0.21, "O208 1s": 0.61, "O89 1s": 0.21, "O209 1s": 0.24, "O121 1s": 0.26, "O256 1s": 0.29, "O114 1s": 0.54, "O118 1s": 0.29, "O109 1s": 0.05}}, {"charge": "−1", "net_spin_moment_mu_B": 0, "Fermi levels at which our DFT code's HSE06 has it lowest of the charges that stayed at the defect, in eV over the valence edge of amorphous InGaZnO₄ where that layer comes nearest, in a gap of 2.62 eV": [2.33, 2.62], "place": "0.1 Å into the amorphous InGaZnO₄ from interface 2", "new_bonds_angstrom": {"Ga5–N271": 1.89, "In32–N271": 2.12, "O73–Al151": 1.91, "O82–Al176": 2.16, "O139–Al141": 2.07, "Al181–N271": 1.78}, "broken_bonds_angstrom": {"O82–Al149": 2.6, "Al151–O233": 2.56}, "atoms_with_a_hole": [{"atom": "N271", "which": "added", "place": "0.1 Å into the amorphous InGaZnO₄ from interface 2", "bonds_angstrom": {"Al181": 1.785, "Ga5": 1.891, "In32": 2.115}, "bond_angles_degrees": [94, 123, 136], "iao_charge": -1.05, "N 1s binding energy from the valence edge of amorphous InGaZnO₄, eV": {"HSE06": 392.95, "r²SCAN": 393.7, "PBEsol": 394.27}}, {"atom": "In32", "which": "bonded to the added N", "place": "1.0 Å into the amorphous InGaZnO₄ from interface 2", "bonds_angstrom": {"N271": 2.115, "O256": 2.171, "O80": 2.187, "O209": 2.188, "O257": 2.246, "O109": 2.453}, "iao_charge": 1.17, "In 3d shift, eV": {"HSE06": -0.71, "r²SCAN": -0.66, "PBEsol": -0.6}, "parts_of_PBEsol's_shift_eV": {"initial_state": -0.63, "final_state": 0.03}, "change_eV": {"HSE06": -0.58, "r²SCAN": -0.56, "PBEsol": -0.51}, "parts_of_PBEsol's_change_eV": {"initial_state": -0.41, "final_state": -0.1}}, {"atom": "Al181", "which": "bonded to the added N", "place": "0.5 Å into the amorphous Al₂O₃ from interface 2", "bonds_angstrom": {"O114": 1.743, "N271": 1.785, "O208": 1.792, "O194": 1.797}, "Al 2p shift, eV": {"HSE06": -0.97, "r²SCAN": -1.0, "PBEsol": -0.91}, "parts_of_PBEsol's_shift_eV": {"initial_state": -0.63, "final_state": -0.28}, "change_eV": {"HSE06": -0.79, "r²SCAN": -0.77, "PBEsol": -0.71}, "parts_of_PBEsol's_change_eV": {"initial_state": -0.54, "final_state": -0.17}}, {"atom": "O256", "which": "3.2 Å from the defect's centre", "place": "3.0 Å into the amorphous InGaZnO₄ from interface 2", "bonds_angstrom": {"Zn42": 1.939, "In34": 2.135, "In32": 2.171, "In35": 2.208}, "iao_charge": -0.95, "O 1s shift, eV": {"HSE06": -0.48, "r²SCAN": -0.48, "PBEsol": -0.43}, "parts_of_PBEsol's_shift_eV": {"initial_state": -0.42, "final_state": -0.01}, "change_eV": {"HSE06": -0.26, "r²SCAN": -0.25, "PBEsol": -0.24}, "parts_of_PBEsol's_change_eV": {"initial_state": -0.2, "final_state": -0.04}}], "near_atoms_angstrom": {"N271": [0.0, 0.0, 0.0], "Al181": [1.11, 1.25, -0.62], "Ga5": [0.18, -1.66, 0.88], "In32": [-1.86, 0.46, 0.9], "Al160": [1.04, -1.16, -2.08], "Al166": [-1.25, 1.06, -2.09], "O194": [2.14, 0.19, -1.64], "O257": [-1.66, -1.72, 1.38], "O208": [0.0, 2.28, -1.59], "O73": [-0.33, -0.29, -2.83], "O89": [1.21, -2.48, -0.83], "O209": [-2.63, 1.09, -1.05], "O121": [0.93, -1.34, 2.68], "O256": [-1.13, 0.73, 2.92], "O114": [2.11, 2.45, 0.16], "O109": [-2.11, 2.84, 1.46], "O96": [0.44, -3.72, 1.03]}, "PBEsol's initial-state changes of the near atoms' lines, with no hole, eV": {"Al181 2p": -0.54, "Ga5 2p": -0.41, "In32 3d": -0.41, "Al160 2p": 0.3, "Al166 2p": 0.23, "O194 1s": -0.36, "O257 1s": -0.38, "O208 1s": -0.38, "O73 1s": 0.6, "O89 1s": -0.55, "O209 1s": -0.42, "O121 1s": -0.27, "O256 1s": -0.2, "O114 1s": -0.16, "O109 1s": -0.28, "O96 1s": -0.09}}], "agreement_of_the_functionals_on_the_changes": {"margin": 0.1, "all methods": {"on_each_atom's_sign": {"agree": 8, "disagree": 0}, "on_each_pair's_order": {"agree": 27, "disagree": 0, "too_close_to_tell": 1}}, "r²SCAN against HSE06": {"on_each_atom's_sign": {"agree": 8, "disagree": 0}, "on_each_pair's_order": {"agree": 27, "disagree": 0, "too_close_to_tell": 1}, "mean_difference": -0.02, "mean_absolute_difference_as_percent_of_the_mean_size": 4.2, "mean_absolute_difference_in_changes_between_atoms_as_percent_of_their_mean_size": 4.2}, "PBEsol against HSE06": {"on_each_atom's_sign": {"agree": 8, "disagree": 0}, "on_each_pair's_order": {"agree": 27, "disagree": 0, "too_close_to_tell": 1}, "mean_difference": -0.0437, "mean_absolute_difference_as_percent_of_the_mean_size": 11.1, "mean_absolute_difference_in_changes_between_atoms_as_percent_of_their_mean_size": 11.3}}, "median minutes for one hole on 32 CPUs, with each functional starting from the last one's orbitals": {"PBEsol": 7.0, "r²SCAN": 5.7, "HSE06": 57.6}, "run_times": ["single points of the ground state in VASP, in PBEsol, then r²SCAN, then HSE06, 4 runs (270 atoms): 4,619 to 8,086 s each on 32 vCPUs (AMD EPYC, Intel Xeon).", "single points with a core hole in VASP, in PBEsol, then r²SCAN, then HSE06, 26 runs (270 atoms): 3,153 to 12,018 s each on 32 vCPUs (AMD EPYC, Intel Xeon).", "single points with a core hole in VASP, in PBEsol, then r²SCAN, 2 runs (270 atoms): 1,485 to 2,060 s each on 32 vCPUs (AMD EPYC, Intel Xeon).", "single points with a core hole and no empty bands in VASP, from PBEsol's ground state, in PBEsol, then r²SCAN (270 atoms): 1,899 s on 32 vCPUs (Intel Xeon)."]}